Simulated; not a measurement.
{"formula": "SrIrCu2", "space_group": "R-3m", "property": "orbital make-up of the electronic states", "method": {"name": "r²SCAN, with Löwdin's projections of the states", "program": "our DFT code", "known_error": "In our tests on 61 crystals, our DFT code and VASP agreed within 0.05 eV on a centre and 1 point on a share nine times in ten, but another choice of orbitals often changes a share by 10 to 60% of itself, and typically moves a centre by 0.1 eV, or by 0.3 for an early metal's d and 0.7 for a metal's p."}, "notes": ["Our DFT code projects the states on free atoms' orbitals, made orthogonal by Löwdin's method, and our own script averages over energy, so counts and shares are approximate.", "A shell's centre is the mean energy of the middle 80% of its filled states, over all its element's atoms, and its marks are the means around their 10% and 90% points. Its count includes its share of the bonds, so a formally empty shell has one too.", "Energies are from the Fermi level, and states are counted down to −12 eV. A shell may have gaps between its marks, so its centre is a mean and needn't be a level. Weight in a distant band can pull a mark far out, and the centre too.", "Densities of states are of both spins, and are converged to about 5%, except beside narrow peaks and in dips. Those at the Fermi level are averaged over about 0.1 eV, so beside a steep edge they take in its tail.", "The rest of the states lies in shells that aren't named, such as most elements' outer s, or in no orbital, as between the atoms. Most metals' empty p shells aren't projected on, so their neighbours' counts and shares take in part of that weight.", "The empty d shell of Sr is projected on for the shares, and not for the counts.", "The d shell of Sr is wide enough to take in part of the neighbours' states, so its weight at the Fermi level can be too high.", "These states are calculated without spin–orbit coupling, which would split Ir 5d."], "structure": {"cell": {"a": 4.251, "c": 15.318}, "sites": [["Sr", "3a", 0, 0, 0], ["Ir", "3b", 0, 0, 0.5], ["Cu", "6c", 0, 0, 0.1896]], "relaxed_in": "r²SCAN", "starting_structure": "a calculated one from the Alexandria database"}, "values": {"filled_shells": {"Ir 5d": {"electrons_per_atom": 8.5, "centre_eV": -2.23, "lower_mark_eV": -4.7, "upper_mark_eV": -0.7}, "Cu 3d": {"electrons_per_atom": 9.7, "centre_eV": -3.16, "lower_mark_eV": -4.4, "upper_mark_eV": -1.7}}, "states_at_the_fermi_level_per_eV_per_atom": 0.49, "mean_states_per_eV_per_atom_in_ranges_from_the_fermi_level": {"−1.5 to 0 eV": 0.9, "−0.3 to 0 eV": 0.56, "0 to 0.3 eV": 0.51, "0 to 1.5 eV": 0.5}, "shares_at_the_fermi_level_percent": {"Ir 5d": 44, "Cu 3d": 24, "Sr 4d": 9, "the rest": 23}, "states_at_the_fermi_level_per_eV_per_atom_of_its_element": {"Sr 4d": 0.18, "Ir 5d": 0.85, "Cu 3d": 0.24}}, "ground_state": {"method": "r²SCAN", "program": "our DFT code", "energy_above_hull_meV_per_atom": 78, "magnetic_order": "none"}, "notes_on_the_results": {"notes": ["Within 1.5 eV of the Fermi level the density of states, per eV and atom and averaged over about 0.1 eV, is highest (2.27) at −0.90 eV. It stays above half of that from −1.08 to −0.78 eV. Within 1.5 eV of the Fermi level it is lowest (0.31) at −0.55 eV."]}, "run_times": {"this_property": ["Our DFT code, r²SCAN single point with density of states, 2 runs (4 atoms, 10×10×10 k-mesh, 18×18×18 k-mesh for the density of states): 71 to 78 s each on 4 vCPUs (Intel Xeon).", "Of these, the runs added for the analysis of the shells (methods run: r²SCAN) used 5.2 vCPU-minutes.", "Of these, the runs added for the analysis of the Fermi level (methods run: r²SCAN) used 4.7 vCPU-minutes.", "A calculation may also rest on runs that weren't added for it."]}}